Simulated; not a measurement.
{"formula": "Ni6Zn2CN", "space_group": "P4/mmm", "property": "Bader charges", "method": {"name": "r²SCAN, with Bader's analysis of the density", "program": "our DFT code", "known_error": "In our tests on over 100 crystals, our DFT code's and VASP's mean charges of an element differed by 0.01 e in the median, and by about 0.3 e at most, in perchlorates, where our DFT code's match a calculation with all the electrons."}, "notes": ["Sites are numbered by element in the order of the structure's list, and are given only where an element's atoms differ by 0.05 e or more.", "A Bader charge is not an oxidation state: in a salt it's usually smaller, and in an alloy it also counts how the atoms share the space.", "Our own script averages the atoms' charges, and gives any maximum of the density on a bond between two like atoms of a non-metal or metalloid to those atoms.", "Electrons between the atoms, as in an electride, count as an atom's unless the density has a maximum there."], "values": {"mean_charges_e": {"Ni": 0.27, "Zn": 0.32, "C": -1.03, "N": -1.25}, "charges_of_unlike_sites_e": {"Ni1": 0.32, "Ni2": 0.23, "Ni3": 0.27}, "mean_basin_volumes_Å3": {"Ni": 10.6, "Zn": 12.2, "C": 7.7, "N": 7.7}}, "structure": {"cell": {"a": 3.728, "c": 7.458}, "sites": [["Ni", "2e", 0, 0.5, 0.5], ["Ni", "2f", 0, 0.5, 0], ["Ni", "2g", 0, 0, 0.2486], ["Zn", "2h", 0.5, 0.5, 0.2484], ["C", "1a", 0, 0, 0], ["N", "1b", 0, 0, 0.5]], "relaxed_in": "r²SCAN", "starting_structure": "a calculated one, made by putting other elements into a structure from the Materials Project or the Crystallography Open Database and relaxing it with the learned potential PET-OMat"}, "ground_state": {"method": "r²SCAN", "program": "our DFT code", "energy_above_hull_meV_per_atom": 50, "magnetic_order": "none"}, "repeats": [{"of": "Bader's analysis", "report": ["The program critic2 divided VASP's r²SCAN density of our DFT code's structure among the atoms by Bader's method.", "Bader charges, in e, as each element's mean: Ni +0.26, Zn +0.33, C −1.01 and N −1.24.", "Where an element's atoms differ, their charges by site are: Ni1 +0.30, Ni2 +0.21 and Ni3 +0.27."]}], "run_times": {"this_property": ["Our DFT code, r²SCAN single point with Bader charges (10 atoms, 968 k-points): 39 s on 4 vCPUs (AMD EPYC)."]}}